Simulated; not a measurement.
{"title": "A matched pair for the selective deposition of HfO₂: Hf(NMe₂)₄, with BuSH as the inhibitor, on W(110) and on H-terminated SiC", "precursor": "Hf(NMe₂)₄ [tetrakis(dimethylamido)hafnium]", "inhibitor": "BuSH [butanethiol]", "co-reactant": "H₂O [water]", "series": ["Selective deposition: Hf(NMe₂)₄ [tetrakis(dimethylamido)hafnium], after BuSH [butanethiol], on two surfaces. The first is bare W(110), and the second is each member in turn"], "method": "Plane-wave PAW DFT, on periodic slabs. Learned potentials quenched any glass and proposed the poses and paths, and r²SCAN+rVV10 refined the lowest, so it gives the structures, bond lengths and charges. The other functionals' energies are single points on those structures, with hybrids only where the slab has a gap. A lower pose or path may exist, and only a few sorts of first reaction were searched. On a layer those were up to three sorts at what is left of the surface, and one attack on the inhibitor.", "known_errors": "Such calculations failed our test of whether they predict a measured selectivity. A kinetic rule, which we fixed beforehand, turned their energies into a call of growth on one surface, on the other, or with no selectivity. It was right for 22 of 50 published cases (44%), where always saying “no selectivity” is right for 25. Of the 25 selective cases it got 6 and had 3 backwards, and it called 9 of the other 25 selective. Where all the functionals agreed it was right for 19 of 38. On 24 further cases it got 11, as does that same guess. This tests the slabs, the energies and that rule together, and says nothing of any one energy's accuracy. The simpler comparisons of rates that are given here weren't tested themselves, and neither they nor the methods' agreement should be read as a forecast of whether or where a film grows. Each surface is one small, ideal patch, which is taken to stay as it is. A rate is that of the most reactive site that was found, however scarce, so a face with few such sites can seem as reactive as one with many. Steps, grain boundaries, dirt, later reactions, the precursor's decomposition in the gas and the growth of nuclei are left out, so a ratio of first steps' rates isn't a film's selectivity. This method's transition states missed our check against measurements: r²SCAN+rVV10 put 18 of 19, mostly of small molecules on silicon and metals, lower against the gas than experiments do, and was off by 0.38 eV on average (76% of their mean size, or 3.7 decades in a rate at 250 °C), and rev-vdW-DF2 by 0.30 eV (59%). A second check judged r²SCAN+rVV10's mean errors by pass marks that we fixed beforehand. Its measurements are mostly of small molecules, and its desorptions mostly of weakly bound ones, near 200 K. The 55 free-energy barriers to desorption from metals were 22% off, mostly too high, which passes, but is no better than guessing one value for all (rev-vdW-DF2 was 30% off, mostly too low, and misses). Without Au and Ag r²SCAN+rVV10's error is 32%, which would miss. The 31 on bare oxides and graphite were 18% off, which passes (rev-vdW-DF2 was 29% off, and misses). The 20 prefactors of desorption were 1.5 decades off, mostly too high, which only just passes, but is no better than guessing one value for all. The 16 free-energy barriers to a first reaction on metals were 26% off, mostly too low, which misses (rev-vdW-DF2 was 26% off, mostly too low, and misses). The 14 free-energy barriers to a layer's decomposition on metals were 51% off, mostly too high, which misses, and is no better than guessing one value for all (rev-vdW-DF2 was 50% off, and misses). The worst was four times too high, in a perfect layer that left its fragments no free site, and 3 more layers gave no value. The 10 chances that a precursor reacts at a collision were 4.2 decades off, too high in 8, which misses, and is no better than guessing one value for all (rev-vdW-DF2 was 4.0 decades off, too high in 8, and misses). About half of those references are our estimates from the dose that saturates a face, whereas the calculation is for its best site. The 12 chances that H₂ or CH₄ reacts at a collision with a metal were 1.6 decades off, too high in 12, which passes (rev-vdW-DF2 was 1.0 decades off, too high in 10, and passes). The 43 full layers' densities were 27% off, which misses. On metals the outcome was right for 42 of 43 molecules that react on heating, and 18 of 27 that leave whole, which misses. Another 5 of its slowest cases hadn't ended. No rate was checked for a precursor of Mo, Ru or Hf, on a native oxide, or for any precursor on a layer.", "definitions": "Energies are electronic ones, in eV, with no zero-point term. A binding energy, a top and a reaction energy count from the surface and the molecule apart, and are negative where they lie lower. A reaction's top is its highest saddle, or what stands in for one, and its products may lie higher still. Its barrier is that top above the whole molecule's bound state, as it's given. No barrier was searched between that state and the gas or a path's start, so the desorption barrier is taken as the binding's size. A reaction's values are those of the site where its path was followed, and its product may lie lower at another. A table of the fastest reaction's rates takes each method's own fastest at each temperature. But on a layer each reaction's way in from the gas was followed too, and gives the top where it's the harder step. A layer's loss counts from the intact layer, with any co-reactant apart. It's that of one of the better-held molecules, so a weaker one may go sooner, and the last ones later. A method that has no value for it is given r²SCAN+rVV10's in the fates. Those and the uptakes are a freshly dosed layer's, before any co-reactant. A star marks what is bound to the surface, and ·H a molecule or ligand that has taken up a hydrogen.", "rates": {"about": "Rates are by transition-state theory, from each named method's energies on r²SCAN+rVV10's structures, with a value for each temperature. The spread is the range of the methods' logarithms. rev-vdW-DF2 and optB88-vdW are close kin, so their agreement shows little. Gases are ideal, with their translation, rigid rotation, symmetry number and spin. Calculated vibrations are r²SCAN+rVV10's harmonic ones, of the whole molecule and of the surface's light atoms that it engages. A small imaginary one counts as real, and any under 50 cm⁻¹ is raised to that. Estimated vibrations come from a rule of ours, which turns a gas's rigid motions into soft vibrations and is fitted to calculated ones, so their prefactors are only typical ones. On 919 calculated states, most of them outside that fit, it misses the free energy's thermal part by 12% on average (about 13-fold in a rate at 280 °C), and by far more with bulky ligands, so it's shifted to match a like calculated state where there is one. For a bulky precursor that is bonded or reacting on an insulator's layer, that shift instead comes from fits of ours to how tightly its structure is held, made on about 4,000 calculated states. With each face left out in turn, they miss those states' thermal part by 5% on average (about threefold in a rate at 250 °C). They're less sure in the most crowded states, and at a top that is no saddle. On a conductor's layer the same fits are used, and are less sure, since they were made on insulators. They're corrected there by half of their mean miss on the clean face, for that precursor or else for others. Every site is taken to cover 0.2 nm², to match the calculated one, to ignore its neighbours and to trap each molecule that strikes it while it's empty. Desorption follows from that by detailed balance. “At once” marks a constant over kT/h, about 10¹³ s⁻¹, where this theory fails and no spread is given. A reaction's rate is how fast an unreacted site is converted for good, if that were its only reaction. A product can fall back until its by-product leaves, or until a further step uses it up, which is assumed to take a second. Only the time that a site spends unreacted is counted, so a rate can exceed that step's. A reaction with no barrier, whose product lies below the bound molecule, is taken straight from the gas, with no wait as that molecule, so its rate is an upper limit. A layer's group that leaves as a molecule counts as lost only once it's in the gas. An H atom that splits off an arriving molecule on a metal is assumed not to return. The rate includes the wait for a molecule, so it can't exceed the collisions, and methods that all reach that limit may still differ on the barrier. Tunnelling, other conformers and a weakly bound molecule's free gliding are left out, so the spread isn't the whole error. These are single steps on an ideal face, and not rates of growth.", "celsius": [150, 250, 350], "pressures_Pa": {"precursor": 10, "inhibitor": 100, "co-reactant": 100}}, "surfaces": {"W(110)": {"is": "bare W(110)", "work_function_eV": {"r²SCAN+rVV10": 4.99}}, "H-terminated SiC": {"is": "4H-SiC(0001), with one H on each top Si atom", "note": "It ends on a hexagonally stacked bilayer, which is one of this polytype's two sorts of terrace.", "slab's_band_edges_from_the_vacuum_eV": {"r²SCAN+rVV10": {"highest_filled": -6.14, "lowest_empty": -3.3}, "HSE06-D3(BJ)": {"highest_filled": -6.51, "lowest_empty": -3.08}}}}, "precursor_on_the_clean_surfaces": {"W(110)": {"cell": "1.13 nm², 64 atoms before the gas, 3×3 k-points and 510 eV", "whole_molecule": {"held_by": "3 bonds between its Hf and the face's W and 3 bonds between its N and the face's W", "shortest_distances_Å": {"its Hf to the face's W": 2.97, "its N to the face's W": 2.3}, "its_most_stretched_bond": "Hf–N, by 7%", "bader_charge_of_the_bound_molecule_e": -0.37, "binding_energy_eV": {"r²SCAN+rVV10": -4.02, "rev-vdW-DF2": -3.41, "optB88-vdW": -3.36, "spread": "0.66 eV (16%)"}, "vibrations": "calculated", "desorption": {"log10_prefactor_per_second_at_250_C": 23.8, "log10_rate_constant_per_second": {"r²SCAN+rVV10": [-23.7, -14.6, -8.5], "rev-vdW-DF2": [-16.6, -3.6], "optB88-vdW": [-15.9, -8.3, -3.2]}}}, "fastest_reaction_by_r²SCAN+rVV10_at_250_C": {"equation": "Hf(NMe₂)₄ → C₈H₂₃HfN₄* + H*, by C–H scission", "sort": "scission of one of its C–H bonds", "lengths_at_its_top_Å": {"C–H, parting": 1.48}, "bader_charge_of_the_gas's_atoms_at_its_end_e": -1.24, "reaction_energy_eV": {"r²SCAN+rVV10": -4.89, "rev-vdW-DF2": -4.13, "optB88-vdW": -3.96, "spread": "0.93 eV (19%)"}, "vibrations": "calculated", "log10_prefactor_per_second_at_250_C": 13.2}, "other_reactions": [{"equation": "Hf(NMe₂)₄ → Hf(NMe₂)₃* + NMe₂*", "doubts": ["Some of these results are doubtful; see the notes after them."], "r²SCAN+rVV10": {"reaction_energy_eV": -4.24}, "notes_on_the_results": {"doubts": ["At 250 °C its product mostly falls back.", "One of its bonds parts where no saddle was located, so its saddle is that of another stage."]}}]}, "H-terminated SiC": {"cell": "0.98 nm², 120 atoms before the gas, 1×1 k-points and 510 eV", "whole_molecule": {"held_by": "no bond or hydrogen bond, going by distances", "shortest_distances_Å": {"its H to the face's H": 2.32}, "bader_charge_of_the_bound_molecule_e": -0.01, "binding_energy_eV": {"r²SCAN+rVV10": -0.59, "rev-vdW-DF2": -0.56, "optB88-vdW": -0.83, "HSE06-D3(BJ)": -0.8, "ωB97M-V": -0.74, "spread": "0.27 eV (46%)"}, "vibrations": "calculated", "desorption": {"log10_rate_constant_per_second": {"r²SCAN+rVV10": ["at once", "at once", "at once"], "rev-vdW-DF2": ["at once", "at once", "at once"], "optB88-vdW": [12.1, "at once"], "HSE06-D3(BJ)": [10.8, 12.4, "at once"], "ωB97M-V": [11.4, 12.9, "at once"]}}}, "fastest_reaction_by_r²SCAN+rVV10_at_250_C": {"equation": "Si–H* + Hf(NMe₂)₄ → Si–Hf(NMe₂)₃* + HNMe₂", "doubts": ["Some of these results are doubtful; see the notes after them."], "sort": "exchange of its NMe₂ with the face's Si–H", "lengths_at_its_top_Å": {"Si–H, parting": 3.18, "H–N, forming": 1.03, "Hf–Si, forming": 3.37}, "reaction_energy_with_the_by_product_in_the_gas_eV": {"r²SCAN+rVV10": 0.38, "rev-vdW-DF2": 0.35, "optB88-vdW": 0.19, "HSE06-D3(BJ)": -0.05, "ωB97M-V": 0.16, "spread": "0.43 eV (113%)"}, "vibrations": "calculated and estimated", "log10_prefactor_per_second_at_250_C": 9.9, "notes_on_the_results": {"doubts": ["A constrained structure stands in for its transition state, so its rate is rough."]}}, "other_reactions": [{"equation": "Si–H* + Hf(NMe₂)₄ → Si–NMe₂* + HfH(NMe₂)₃", "r²SCAN+rVV10": {"reaction_energy_with_the_by_product_in_the_gas_eV": 0.81}}]}}, "inhibitor_on_the_clean_surfaces": {"W(110)": {"cell": "1.13 nm², 64 atoms before the gas, 3×3 k-points and 510 eV", "whole_molecule": {"held_by": "2 bonds between its S and the face's W", "shortest_distances_Å": {"its S to the face's W": 2.42}, "bader_charge_of_the_bound_molecule_e": -0.22, "binding_energy_eV": {"r²SCAN+rVV10": -2.16, "rev-vdW-DF2": -1.87, "optB88-vdW": -1.83, "spread": "0.33 eV (15%)"}, "vibrations": "calculated", "desorption": {"log10_prefactor_per_second_at_250_C": 18.3, "log10_rate_constant_per_second": {"r²SCAN+rVV10": [-6.5, -1.8, 1.4], "rev-vdW-DF2": [-3.0, 1.1, 3.8], "optB88-vdW": [-2.5, 1.5, 4.2], "spread": [4.0, 3.3, 2.8]}}}, "fastest_reaction_by_r²SCAN+rVV10_at_250_C": {"equation": "BuSH → SBu* + H*, by S–H scission", "doubts": ["Some of these results are doubtful; see the notes after them."], "sort": "scission of its S–H bond", "bader_charge_of_the_gas's_atoms_at_its_end_e": -1.09, "reaction_energy_eV": {"r²SCAN+rVV10": -3.86, "rev-vdW-DF2": -3.41, "optB88-vdW": -3.32, "spread": "0.54 eV (14%)"}, "vibrations": "calculated", "notes_on_the_results": {"doubts": ["No barrier was found on the path to its product, so its rate is an upper limit."]}}, "other_reactions": [{"equation": "BuSH → C₄H₉* + S* + H*, in which further bonds part too", "doubts": ["Some of these results are doubtful; see the notes after them."], "r²SCAN+rVV10": {"reaction_energy_eV": -5.55}, "notes_on_the_results": {"doubts": ["Bonds other than its own changed too, and the energies include that.", "A path with a saddle 0.62 eV lower was passed over, for its poorer product or its other stages.", "Its reaction energy is that of a lower form of the product, to which no way was calculated."]}}]}, "H-terminated SiC": {"cell": "0.98 nm², 120 atoms before the gas, 1×1 k-points and 510 eV", "whole_molecule": {"held_by": "no bond or hydrogen bond, going by distances", "shortest_distances_Å": {"its H to the face's H": 2.28}, "bader_charge_of_the_bound_molecule_e": -0.01, "binding_energy_eV": {"r²SCAN+rVV10": -0.37, "rev-vdW-DF2": -0.37, "optB88-vdW": -0.51, "HSE06-D3(BJ)": -0.5, "ωB97M-V": -0.46, "spread": "0.14 eV (38%)"}, "vibrations": "calculated", "desorption": {"log10_rate_constant_per_second": {"r²SCAN+rVV10": ["at once", "at once", "at once"], "rev-vdW-DF2": ["at once", "at once", "at once"], "optB88-vdW": [11.6, 12.6, "at once"], "HSE06-D3(BJ)": [11.8, 12.7, "at once"], "ωB97M-V": [12.2, 13.0, "at once"]}}}, "fastest_reaction_by_r²SCAN+rVV10_at_250_C": {"equation": "Si–H* + BuSH → Si–SBu* + H₂", "sort": "coupling of its S–H with the face's Si–H, which frees H₂", "lengths_at_its_top_Å": {"Si–H, parting": 1.77, "S–H, parting": 1.51, "H–H, forming": 1.11, "S–Si, forming": 2.54}, "reaction_energy_with_the_by_product_in_the_gas_eV": {"r²SCAN+rVV10": -0.49, "rev-vdW-DF2": -0.49, "optB88-vdW": -0.58, "HSE06-D3(BJ)": -0.61, "ωB97M-V": -0.53, "spread": "0.12 eV (24%)"}, "desorption_barrier_of_the_by_product_eV": {"r²SCAN+rVV10": 0.04, "rev-vdW-DF2": 0.05, "optB88-vdW": 0.07, "HSE06-D3(BJ)": 0.06, "ωB97M-V": 0.06, "spread": "0.03 eV"}, "vibrations": "calculated", "log10_prefactor_per_second_at_250_C": 11.8}}}, "inhibitor_layers": {"W(110)": {"form": "a layer of C₄H₉S from BuSH, held by S–W bonds (BuSH → C₄H₉S* + ½ H₂)", "molecules_in_the_cell": 9, "molecules_per_nm2": 6.1, "height_Å": 8.1, "bonds_to_the_face": {"S–W": {"for_each_molecule": 2.9, "mean_Å": 2.48}}, "share_of_the_face_hidden_from_above": 0.99, "widest_opening_from_above_Å": 0.4, "widest_opening_with_one_missing_Å": 3.0, "energy_of_adding_the_first_eV": {"r²SCAN+rVV10": -2.84, "rev-vdW-DF2": -2.58, "optB88-vdW": -2.56, "spread": "0.28 eV (10%)"}, "loss_by_heat": {"equation": "C₄H₉S* → C₄H₉* + S*", "doubts": ["Some of these results are doubtful; see the notes after them."], "vibrations": "calculated and estimated", "notes_on_the_results": {"doubts": ["By r²SCAN+rVV10 at 250 °C its product mostly falls back, so its rate of crossing is an upper limit on its decomposing by this path.", "In C₄H₉S* → C₄H₉* + S* nothing was followed to the gas. Its products were reached by no joined path, and may still lie far above their lowest places. So the molecule may decompose nearly as fast as it crosses that top.", "Its reaction energy is that of a lower form of the product, to which no way was calculated.", "The layer is crowded, in that its weakest molecule gains 0.6 eV less than a lone one in r²SCAN+rVV10. Any one molecule's loss can relieve that, so a fast loss may only thin the layer."]}}, "loss_by_H₂O": {"equation": "C₄H₉S* + H₂O → BuSH + OH*", "doubts": ["Some of these results are doubtful; see the notes after them."], "note": "In r²SCAN+rVV10 its top is crossed far faster than this, and the rate is set by the escape of what leaves.", "vibrations": "calculated", "notes_on_the_results": {"doubts": ["This is of H₂O's binding. The face has rearranged under the bound molecule, in that 1 of its W–S bonds parted. The binding includes that, and no barrier to it was searched for.", "The layer is crowded, in that its weakest molecule gains 0.6 eV less than a lone one in r²SCAN+rVV10. Any one molecule's loss can relieve that, so a fast loss may only thin the layer."]}}}, "H-terminated SiC": {"no_layer": "No layer was built, since by r²SCAN+rVV10 the whole molecule leaves within a second even at 100 °C, and no reaction that was found would leave a lasting product within an hour at 1 kPa and up to 400 °C."}}, "precursor_on_a_full_layer": {"W(110)": {"note": "These take the layer as given, though r²SCAN+rVV10 doesn't show it to stay at 150 or 250 or 350 °C.", "cell": "1.48 nm², with 210 atoms in the slab and its layer, 2×2 k-points and a cutoff of 510 eV", "whole_molecule": {"held_by": "no bond or hydrogen bond, going by distances", "shortest_distances_Å": {"its H to an inhibitor's H": 2.23}, "height_of_its_Hf_above_the_undisturbed_layer's_highest_heavy_atom_Å": 4.3, "bader_charge_of_the_bound_molecule_e": 0.01, "binding_energy_eV": {"r²SCAN+rVV10": -0.49, "rev-vdW-DF2": -0.42, "optB88-vdW": -0.67, "spread": "0.25 eV (51%)"}, "vibrations": "estimated", "desorption": {"log10_rate_constant_per_second": {"r²SCAN+rVV10": ["at once", "at once", "at once"], "rev-vdW-DF2": ["at once", "at once", "at once"], "optB88-vdW": [12.4, "at once", "at once"]}}}}}, "precursor_on_a_layer_with_one_molecule_missing": {"W(110)": {"note": "These take the layer as given, though r²SCAN+rVV10 doesn't show it to stay at 150 or 250 or 350 °C.", "cell": "1.48 nm², with 196 atoms in the slab and its layer, 2×2 k-points and a cutoff of 510 eV", "whole_molecule": {"held_by": "no bond or hydrogen bond, going by distances", "shortest_distances_Å": {"its N to an inhibitor's H": 2.6}, "height_of_its_Hf_above_the_undisturbed_layer's_highest_heavy_atom_Å": 3.1, "bader_charge_of_the_bound_molecule_e": 0.01, "binding_energy_eV": {"r²SCAN+rVV10": -0.66, "rev-vdW-DF2": -0.57, "optB88-vdW": -0.87, "spread": "0.30 eV (45%)"}, "vibrations": "estimated", "desorption": {"log10_rate_constant_per_second": {"r²SCAN+rVV10": [12.6, "at once", "at once"], "rev-vdW-DF2": ["at once", "at once", "at once"], "optB88-vdW": [10.1, 11.8, 13.0]}}}, "fastest_reaction_by_r²SCAN+rVV10_at_250_C": {"equation": "Hf(NMe₂)₄ → C₈H₂₃HfN₄* + H*, by C–H scission", "doubts": ["Its way in between the inhibitors wasn't followed all the way from the gas, and may have a higher point.", "Some of these results are doubtful; see the notes after them."], "sort": "scission of one of its C–H bonds", "lengths_at_its_top_Å": {"C–H, parting": 1.94}, "reaction_energy_eV": {"r²SCAN+rVV10": 0.34, "rev-vdW-DF2": 0.52, "optB88-vdW": 0.22, "spread": "0.30 eV (88%)"}, "vibrations": "estimated", "log10_prefactor_per_second_at_250_C": 8.5, "notes_on_the_results": {"doubts": ["Its saddle wasn't followed down to the reactants and the products.", "Its product has a HfC₈H₂₃N₄ with no bond to the face or the layer. Whether that would stay wasn't calculated.", "The search met a form of the layer that lies 0.20 eV below the one that it was given, and its energies count from that."]}}, "notes_on_the_results": {"doubts": ["The search met a form of the layer that lies 0.20 eV below the one that it was given, and its energies count from that."]}}}, "comparison": {"about": "These are calculated steps on ideal slabs, and no forecast of whether or where a film grows, even where the methods agree. A rule that we built on such steps called 22 of 50 published cases of selective deposition rightly (44%), where always saying “no selectivity” gets 25. What follows comes from the same states as the rates above. The precursor's uptake is how often an empty site gains it for at least a second. Where the bound molecule stays that long, every collision is assumed to count, less any that a calculated saddle before that state turns back. Otherwise it's the collisions times the chance of its likeliest reaction that leaves its central atom there. It has a range where a product can fall back or carry that atom off, or where the whole molecule, if it ignored its neighbours, would fill most sites but leaves within a second, as the further step that uses that state up takes a second or no time. Where r²SCAN+rVV10 has a by-product leave within that second, its calculated exit is the further step, and gives no range. By our own criterion the inhibitor stays where a lone molecule takes the layer's form within 100 s at 100 Pa, and then can't return to the gas within a second. A form that loses an H to a metal, or an acidic one to a bare metallic nitride's N or a metal's adsorbed O (whose hop to the metal is assumed), stays instead unless it's over 0.2 eV uphill in free energy, with that H adsorbed or gone as H₂ at 0.1 Pa, and always where we lack the H's energy. The layer is then taken to be complete, unless heat removes one of its molecules, or takes one over the top of a scission on a metal (other than a β hydrogen's), within a second, which may only thin it, and the precursor then has no rate. Nor has it where a form that wouldn't last crosses such a top, or loses one of two fragments other than H, sooner than it returns to the gas. Otherwise, where no form stays the surface is taken to be clean, though a few molecules may still break there, and where only another form does, whose layer wasn't calculated, the precursor has no rate. A layer is full by our own cut-off on what a further molecule gains, and a missing molecule's site is as it was before the inhibitor came. Further bonds, cross-links and reactions of a molecule's leftover ligands are left out, and only a few sorts of loss were searched. A form that has given off a by-product is assumed not to return, though on a hydroxylated oxide it might, by taking a neighbouring OH's proton.", "the_inhibitor's_fate": {"W(110)": {"r²SCAN+rVV10": ["thins or decomposes", "thins or decomposes", "thins or decomposes"], "rev-vdW-DF2": ["thins or decomposes", "thins or decomposes", "thins or decomposes"], "optB88-vdW": ["thins or decomposes", "thins or decomposes", "thins or decomposes"]}, "H-terminated SiC": {"r²SCAN+rVV10": ["reacts too slowly to stay", "reacts too slowly to stay", "reacts too slowly to stay"], "rev-vdW-DF2": ["reacts too slowly to stay", "reacts too slowly to stay", "reacts too slowly to stay"], "optB88-vdW": ["reacts too slowly to stay", "reacts too slowly to stay", "reacts too slowly to stay"], "HSE06-D3(BJ)": ["reacts too slowly to stay", "reacts too slowly to stay", "reacts too slowly to stay"], "ωB97M-V": ["reacts too slowly to stay", "reacts too slowly to stay", "reacts too slowly to stay"]}}, "log10_of_the_precursor's_uptake_on_W(110)_over_that_on_H-terminated SiC": {"without the inhibitor": {"rev-vdW-DF2": [15.1, 14.0, 13.2], "optB88-vdW": [12.3, 11.8, 11.3]}}, "at_250_C": {"without the inhibitor": "By r²SCAN+rVV10, on W(110) the precursor binds by 4.0 eV and stays, and is assumed to be taken up at every collision, which is an upper limit, as any barrier on its way in is left out. On H-terminated SiC the precursor is taken up by reacting (Si–H* + Hf(NMe₂)₄ → Si–Hf(NMe₂)₃* + HNMe₂), at very roughly 10^-9 s⁻¹. On H-terminated SiC the top is no saddle, so the rate is rough. Its calculated uptake is at least tenfold faster on W(110) by all 3 methods."}}, "run_times": {"about": "Measured hours of all the calculations that this pair draws on, most of which other records share. A card is a GPU.", "programs": ["dft", "dft", "PET-MAD-S 1.6.0", "dft-python", "simple-dftd3 1.7"], "r²SCAN+rVV10": {"core_hours": 1610.86}, "rev-vdW-DF2": {"core_hours": 231.27}, "optB88-vdW": {"core_hours": 247.8}, "HSE06-D3(BJ)": {"core_hours": 14.76}, "ωB97M-V": {"core_hours": 35.93, "card_hours": 0.01}, "searches, and other runs": {"core_hours": 603.31, "card_hours": 0.17}}}